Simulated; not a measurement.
{"material": "amorphous In₀.₆Pr₀.₄O₁.₅ on 4H-SiC", "family": "amorphous insulators on GaN and silicon carbide", "design": {"channel": "4H-SiC", "host": "In", "guest": "Pr", "share": 0.4, "nitrogen": 0}, "what": "one periodic stack of amorphous In₀.₆Pr₀.₄O₁.₅ and 4H-SiC(0001), with two interfaces", "formula": "In24Pr16C120H24O72Si120", "method": "Quenched from the melt with the learned potential PET-MAD, and partly relaxed in r²SCAN (our DFT code) with the channel's inner planes held. The barriers use this stack's line-up, HSE06 edges for the channel, and dielectric-dependent PBE0 edges for the vibrating glass. The channel is two mirrored halves, whose backs are capped with hydrogen and face each other across a gap.", "check_against_measurements": {"summary": "Barriers for holes were compared with 18 photoemission values from three groups, mostly of simple oxides on GaN. A change of insulator within one group's values was 0.63 eV off, against 1.03 eV for predicting no change, but among the metal oxides alone it was hardly better than predicting no change. Barriers for electrons failed the same check (1.6 eV off, no better than no change), and oxynitrides, the interface's own dipole and the other properties are unchecked.", "properties": {"barrier for holes": {"bar": "missed, with an error in a change of 0.63 eV, where 0.5 was allowed and predicting no change gives 1.03", "least_change_taken_as_resolved": "0.65 eV"}}, "failed": {"barrier for electrons": "an error in a change of 1.63 eV, against a bar of 0.50 and 1.60 for predicting no change"}}, "known_limit": "Against 12 measured cases on GaN and SiC, ten of this method's conduction edges were within about 0.8 eV, as often high as low. MgO's was about 3 eV too low, and that of an oxide of Al and Ti 1.5 eV too high. So a change in the barrier for electrons between insulators was no better than predicting none. Where our DFT code holds a lanthanide's 4f shell in the core, it uses pslibrary's PAW files with an added f projector. That projector was set by agreement with VASP, so a repeat in VASP isn't wholly independent.", "caveats": ["The learned potential treated Pr as La. DFT has Pr with its 4f shell in the core, so the edges leave out any 4f levels.", "By our own rule, a cell is partly crystallised if its cations' strongest Bragg peak is over half a perfect crystal's. Glassy ones have 0.15 to 0.4 of it, and some lie between.", "The hybrid's gaps of these glasses can miss those of real films by about 2 eV either way. Silica's is 9.9 eV against a measured 8.9 (Afanas'ev and Stesmans, 2000), and MgO's barriers on GaN are 2.3 eV for holes and 0.1 for electrons, against a measured 1.2 and 2.8 (Supardan and colleagues, 2019)."], "quench_ps": 14.1, "partly_crystallised": false, "strongest_bragg_peak_of_the_cations": 0.413, "barriers_ev": {"electrons": -1.747, "holes": 2.201}, "r2scan_gap_at_one_k_point_ev": 0.794, "largest_force_left_ev_angstrom": 0.452, "structure_from_learned_potential": {"lattice_angstrom": [[9.228, 5.328, 0.0], [-9.228, 5.328, 0.0], [0.0, 0.0, 46.204]], "sites_fractional": [["Si", 0.9984, 0.505, 0.5926], ["Si", 0.1674, 0.8376, 0.5923], ["Si", 0.0002, 0.0021, 0.5936], ["Si", 0.1649, 0.3335, 0.592], ["Si", 0.3321, 0.6662, 0.5944], ["Si", 0.3344, 0.1688, 0.5936], ["Si", 0.5023, 0.4999, 0.5932], ["Si", 0.6653, 0.8344, 0.5957], ["Si", 0.5003, 0.0021, 0.5934], ["Si", 0.6643, 0.3335, 0.592], ["Si", 0.8355, 0.6708, 0.5937], ["Si", 0.833, 0.1713, 0.5942], ["C", 0.1685, 0.6698, 0.5797], ["C", 0.3352, 0.0028, 0.5794], ["C", 0.1661, 0.1666, 0.5795], ["C", 0.3347, 0.5015, 0.5801], ["C", 0.4996, 0.8337, 0.5808], ["C", 0.4994, 0.3343, 0.5789], ["C", 0.668, 0.6703, 0.5805], ["C", 0.832, 0.0021, 0.5812], ["C", 0.6668, 0.1678, 0.5796], ["C", 0.8307, 0.5026, 0.5794], ["C", 0.9995, 0.8359, 0.5795], ["C", 0.9982, 0.3358, 0.5795], ["Si", 0.1675, 0.6672, 0.5388], ["Si", 0.3339, 0.0006, 0.5387], ["Si", 0.1665, 0.1662, 0.5387], ["Si", 0.3338, 0.5006, 0.5389], ["Si", 0.4999, 0.8331, 0.5393], ["Si", 0.4996, 0.3334, 0.5385], ["Si", 0.667, 0.6676, 0.5392], ["Si", 0.8328, 0.0002, 0.5394], ["Si", 0.6667, 0.1667, 0.5387], ["Si", 0.8326, 0.5006, 0.5386], ["Si", 0.9996, 0.8337, 0.5387], ["Si", 0.9992, 0.3334, 0.5387], ["C", 0.1667, 0.5, 0.5251], ["C", 0.3333, 0.8333, 0.5251], ["C", 0.1667, 1.0, 0.5251], ["C", 0.3333, 0.3333, 0.5251], ["C", 0.5, 0.6667, 0.5251], ["C", 0.5, 0.1667, 0.5251], ["C", 0.6667, 0.5, 0.5251], ["C", 0.8333, 0.8333, 0.5251], ["C", 0.6667, 1.0, 0.5251], ["C", 0.8333, 0.3333, 0.5251], ["C", 0.0, 0.6667, 0.5251], ["C", 0.0, 0.1667, 0.5251], ["Si", 0.1667, 0.5, 0.4841], ["Si", 0.3333, 0.8333, 0.4841], ["Si", 0.1667, 1.0, 0.4841], ["Si", 0.3333, 0.3333, 0.4841], ["Si", 0.5, 0.6667, 0.4841], ["Si", 0.5, 0.1667, 0.4841], ["Si", 0.6667, 0.5, 0.4841], ["Si", 0.8333, 0.8333, 0.4841], ["Si", 0.6667, 1.0, 0.4841], ["Si", 0.8333, 0.3333, 0.4841], ["Si", 0.0, 0.6667, 0.4841], ["Si", 0.0, 0.1667, 0.4841], ["C", 0.1667, 0.6667, 0.4705], ["C", 0.3333, 0.0, 0.4705], ["C", 0.1667, 0.1667, 0.4705], ["C", 0.3333, 0.5, 0.4705], ["C", 0.5, 0.8333, 0.4705], ["C", 0.5, 0.3333, 0.4705], ["C", 0.6667, 0.6667, 0.4705], ["C", 0.8333, 0.0, 0.4705], ["C", 0.6667, 0.1667, 0.4705], ["C", 0.8333, 0.5, 0.4705], ["C", 0.0, 0.8333, 0.4705], ["C", 0.0, 0.3333, 0.4705], ["Si", 0.1667, 0.6667, 0.4296], ["Si", 0.3333, 0.0, 0.4296], ["Si", 0.1667, 0.1667, 0.4296], ["Si", 0.3333, 0.5, 0.4296], ["Si", 0.5, 0.8333, 0.4296], ["Si", 0.5, 0.3333, 0.4296], ["Si", 0.6667, 0.6667, 0.4296], ["Si", 0.8333, 0.0, 0.4296], ["Si", 0.6667, 0.1667, 0.4296], ["Si", 0.8333, 0.5, 0.4296], ["Si", 0.0, 0.8333, 0.4296], ["Si", 0.0, 0.3333, 0.4296], ["C", 1.0, 0.5, 0.4161], ["C", 0.1667, 0.8333, 0.4161], ["C", 0.0, 0.0, 0.4161], ["C", 0.1667, 0.3333, 0.4161], ["C", 0.3333, 0.6667, 0.4161], ["C", 0.3333, 0.1667, 0.4161], ["C", 0.5, 0.5, 0.4161], ["C", 0.6667, 0.8333, 0.4161], ["C", 0.5, 1.0, 0.4161], ["C", 0.6667, 0.3333, 0.4161], ["C", 0.8333, 0.6667, 0.4161], ["C", 0.8333, 0.1667, 0.4161], ["Si", 1.0, 0.5, 0.3751], ["Si", 0.1667, 0.8333, 0.3751], ["Si", 0.0, 0.0, 0.3751], ["Si", 0.1667, 0.3333, 0.3751], ["Si", 0.3333, 0.6667, 0.3751], ["Si", 0.3333, 0.1667, 0.3751], ["Si", 0.5, 0.5, 0.3751], ["Si", 0.6667, 0.8333, 0.3751], ["Si", 0.5, 1.0, 0.3751], ["Si", 0.6667, 0.3333, 0.3751], ["Si", 0.8333, 0.6667, 0.3751], ["Si", 0.8333, 0.1667, 0.3751], ["C", 0.1667, 0.6667, 0.3615], ["C", 0.3333, 0.0, 0.3615], ["C", 0.1667, 0.1667, 0.3615], ["C", 0.3333, 0.5, 0.3615], ["C", 0.5, 0.8333, 0.3615], ["C", 0.5, 0.3333, 0.3615], ["C", 0.6667, 0.6667, 0.3615], ["C", 0.8333, 0.0, 0.3615], ["C", 0.6667, 0.1667, 0.3615], ["C", 0.8333, 0.5, 0.3615], ["C", 0.0, 0.8333, 0.3615], ["C", 0.0, 0.3333, 0.3615], ["H", 0.1667, 0.6667, 0.3383], ["H", 0.3333, 0.0, 0.3383], ["H", 0.1667, 0.1667, 0.3383], ["H", 0.3333, 0.5, 0.3383], ["H", 0.5, 0.8333, 0.3383], ["H", 0.5, 0.3333, 0.3383], ["H", 0.6667, 0.6667, 0.3383], ["H", 0.8333, 0.0, 0.3383], ["H", 0.6667, 0.1667, 0.3383], ["H", 0.8333, 0.5, 0.3383], ["H", 0.0, 0.8333, 0.3383], ["H", 0.0, 0.3333, 0.3383], ["Si", 0.9994, 0.5012, 0.9981], ["Si", 0.169, 0.8332, 0.9994], ["Si", 0.0036, 0.0025, 0.0008], ["Si", 0.1634, 0.3336, 0.0002], ["Si", 0.3336, 0.6668, 0.9999], ["Si", 0.3329, 0.1784, 0.0012], ["Si", 0.5086, 0.5095, 0.001], ["Si", 0.6708, 0.8396, 0.0002], ["Si", 0.5, 0.0035, 0.0008], ["Si", 0.663, 0.3332, 0.9995], ["Si", 0.8373, 0.6704, 0.9987], ["Si", 0.8319, 0.1702, 0.9993], ["C", 0.1672, 0.6665, 0.013], ["C", 0.333, 0.0051, 0.0127], ["C", 0.1653, 0.1701, 0.0148], ["C", 0.3345, 0.5014, 0.0131], ["C", 0.5003, 0.8354, 0.013], ["C", 0.5027, 0.3395, 0.0145], ["C", 0.6744, 0.6752, 0.0139], ["C", 0.8359, 0.0049, 0.0134], ["C", 0.6657, 0.1685, 0.0137], ["C", 0.8328, 0.5013, 0.0121], ["C", 0.003, 0.8342, 0.0132], ["C", 0.9984, 0.3363, 0.0132], ["Si", 0.1664, 0.6661, 0.0542], ["Si", 0.333, 0.0009, 0.0542], ["Si", 0.1663, 0.1673, 0.055], ["Si", 0.3332, 0.5, 0.0543], ["Si", 0.5, 0.8335, 0.0544], ["Si", 0.5008, 0.3345, 0.0548], ["Si", 0.6687, 0.6684, 0.0546], ["Si", 0.8338, 0.001, 0.0543], ["Si", 0.6667, 0.1672, 0.0545], ["Si", 0.8332, 0.5002, 0.0538], ["Si", 0.0003, 0.833, 0.0543], ["Si", 0.9995, 0.334, 0.0541], ["C", 0.1667, 0.5, 0.068], ["C", 0.3333, 0.8333, 0.068], ["C", 0.1667, 1.0, 0.068], ["C", 0.3333, 0.3333, 0.068], ["C", 0.5, 0.6667, 0.068], ["C", 0.5, 0.1667, 0.068], ["C", 0.6667, 0.5, 0.068], ["C", 0.8333, 0.8333, 0.068], ["C", 0.6667, 1.0, 0.068], ["C", 0.8333, 0.3333, 0.068], ["C", 0.0, 0.6667, 0.068], ["C", 0.0, 0.1667, 0.068], ["Si", 0.1667, 0.5, 0.109], ["Si", 0.3333, 0.8333, 0.109], ["Si", 0.1667, 1.0, 0.109], ["Si", 0.3333, 0.3333, 0.109], ["Si", 0.5, 0.6667, 0.109], ["Si", 0.5, 0.1667, 0.109], ["Si", 0.6667, 0.5, 0.109], ["Si", 0.8333, 0.8333, 0.109], ["Si", 0.6667, 1.0, 0.109], ["Si", 0.8333, 0.3333, 0.109], ["Si", 0.0, 0.6667, 0.109], ["Si", 0.0, 0.1667, 0.109], ["C", 0.1667, 0.6667, 0.1226], ["C", 0.3333, 0.0, 0.1226], ["C", 0.1667, 0.1667, 0.1226], ["C", 0.3333, 0.5, 0.1226], ["C", 0.5, 0.8333, 0.1226], ["C", 0.5, 0.3333, 0.1226], ["C", 0.6667, 0.6667, 0.1226], ["C", 0.8333, 0.0, 0.1226], ["C", 0.6667, 0.1667, 0.1226], ["C", 0.8333, 0.5, 0.1226], ["C", 0.0, 0.8333, 0.1226], ["C", 0.0, 0.3333, 0.1226], ["Si", 0.1667, 0.6667, 0.1635], ["Si", 0.3333, 0.0, 0.1635], ["Si", 0.1667, 0.1667, 0.1635], ["Si", 0.3333, 0.5, 0.1635], ["Si", 0.5, 0.8333, 0.1635], ["Si", 0.5, 0.3333, 0.1635], ["Si", 0.6667, 0.6667, 0.1635], ["Si", 0.8333, 0.0, 0.1635], ["Si", 0.6667, 0.1667, 0.1635], ["Si", 0.8333, 0.5, 0.1635], ["Si", 0.0, 0.8333, 0.1635], ["Si", 0.0, 0.3333, 0.1635], ["C", 1.0, 0.5, 0.177], ["C", 0.1667, 0.8333, 0.177], ["C", 0.0, 0.0, 0.177], ["C", 0.1667, 0.3333, 0.177], ["C", 0.3333, 0.6667, 0.177], ["C", 0.3333, 0.1667, 0.177], ["C", 0.5, 0.5, 0.177], ["C", 0.6667, 0.8333, 0.177], ["C", 0.5, 1.0, 0.177], ["C", 0.6667, 0.3333, 0.177], ["C", 0.8333, 0.6667, 0.177], ["C", 0.8333, 0.1667, 0.177], ["Si", 1.0, 0.5, 0.218], ["Si", 0.1667, 0.8333, 0.218], ["Si", 0.0, 0.0, 0.218], ["Si", 0.1667, 0.3333, 0.218], ["Si", 0.3333, 0.6667, 0.218], ["Si", 0.3333, 0.1667, 0.218], ["Si", 0.5, 0.5, 0.218], ["Si", 0.6667, 0.8333, 0.218], ["Si", 0.5, 1.0, 0.218], ["Si", 0.6667, 0.3333, 0.218], ["Si", 0.8333, 0.6667, 0.218], ["Si", 0.8333, 0.1667, 0.218], ["C", 0.1667, 0.6667, 0.2316], ["C", 0.3333, 0.0, 0.2316], ["C", 0.1667, 0.1667, 0.2316], ["C", 0.3333, 0.5, 0.2316], ["C", 0.5, 0.8333, 0.2316], ["C", 0.5, 0.3333, 0.2316], ["C", 0.6667, 0.6667, 0.2316], ["C", 0.8333, 0.0, 0.2316], ["C", 0.6667, 0.1667, 0.2316], ["C", 0.8333, 0.5, 0.2316], ["C", 0.0, 0.8333, 0.2316], ["C", 0.0, 0.3333, 0.2316], ["H", 0.1667, 0.6667, 0.2548], ["H", 0.3333, 0.0, 0.2548], ["H", 0.1667, 0.1667, 0.2548], ["H", 0.3333, 0.5, 0.2548], ["H", 0.5, 0.8333, 0.2548], ["H", 0.5, 0.3333, 0.2548], ["H", 0.6667, 0.6667, 0.2548], ["H", 0.8333, 0.0, 0.2548], ["H", 0.6667, 0.1667, 0.2548], ["H", 0.8333, 0.5, 0.2548], ["H", 0.0, 0.8333, 0.2548], ["H", 0.0, 0.3333, 0.2548], ["O", 0.9624, 0.3232, 0.8233], ["O", 0.4558, 0.0826, 0.8428], ["In", 0.6919, 0.7111, 0.7188], ["In", 0.0153, 0.8454, 0.6579], ["O", 0.5706, 0.3501, 0.8011], ["In", 0.729, 0.5565, 0.8326], ["O", 0.1532, 0.3267, 0.965], ["Pr", 0.4303, 0.5143, 0.7981], ["O", 0.0194, 0.1757, 0.6791], ["O", 0.1526, 0.9266, 0.8539], ["O", 0.5209, 0.5296, 0.8482], ["Pr", 0.3482, 0.1028, 0.733], ["O", 0.6698, 0.8541, 0.7456], ["O", 0.9938, 0.5142, 0.6271], ["O", 0.4689, 0.9838, 0.7541], ["O", 0.8265, 0.1715, 0.964], ["O", 0.9974, 0.0003, 0.6298], ["O", 0.3388, 0.1712, 0.6286], ["O", 0.4957, 0.0028, 0.9645], ["In", 0.5704, 0.9443, 0.7189], ["O", 0.9392, 0.1912, 0.8823], ["O", 0.8472, 0.6754, 0.9624], ["O", 0.1812, 0.4879, 0.9085], ["O", 0.4874, 0.748, 0.8109], ["O", 0.5414, 0.1917, 0.9017], ["In", 0.8291, 0.0077, 0.6573], ["O", 0.6147, 0.5795, 0.6835], ["In", 0.049, 0.5256, 0.7999], ["In", 0.0431, 0.7006, 0.8613], ["Pr", 0.4734, 0.7318, 0.8657], ["O", 0.6189, 0.2837, 0.7391], ["O", 0.948, 0.6305, 0.8194], ["O", 0.8444, 0.6785, 0.6299], ["In", 0.6333, 0.1676, 0.6588], ["O", 0.0932, 0.9174, 0.7389], ["O", 0.2952, 0.428, 0.6775], ["O", 0.8623, 0.4367, 0.7697], ["In", 0.0353, 0.0463, 0.7124], ["In", 0.3347, 0.9996, 0.8817], ["O", 0.6713, 0.8482, 0.9643], ["O", 0.1535, 0.7264, 0.7762], ["Pr", 0.3203, 0.8457, 0.663], ["Pr", 0.1473, 0.3801, 0.8621], ["O", 0.9083, 0.9821, 0.8067], ["In", 0.6803, 0.4824, 0.763], ["In", 0.0469, 0.8681, 0.9352], ["O", 0.6619, 0.8327, 0.632], ["O", 0.2373, 0.2838, 0.8199], ["In", 0.5024, 0.8459, 0.9391], ["Pr", 0.3717, 0.8873, 0.7999], ["In", 0.1705, 0.6471, 0.9329], ["Pr", 0.284, 0.4705, 0.7256], ["Pr", 0.0025, 0.8369, 0.7861], ["Pr", 0.9732, 0.1524, 0.9328], ["In", 0.3621, 0.1857, 0.8197], ["In", 0.8191, 0.2941, 0.7182], ["In", 0.6846, 0.2093, 0.7754], ["O", 0.8335, 0.6638, 0.7406], ["Pr", 0.9141, 0.9511, 0.8627], ["O", 0.1666, 0.8474, 0.6273], ["In", 0.4408, 0.1393, 0.9413], ["O", 0.4489, 0.7428, 0.6949], ["O", 0.6298, 0.5006, 0.9155], ["O", 0.3357, 0.6674, 0.9635], ["O", 0.714, 0.6694, 0.795], ["O", 0.1719, 0.8207, 0.9638], ["O", 0.2388, 0.0321, 0.9175], ["O", 0.3334, 0.2074, 0.9666], ["O", 0.2, 0.4712, 0.7778], ["O", 0.7332, 0.0877, 0.6891], ["O", 0.7226, 0.3986, 0.8629], ["In", 0.4737, 0.6239, 0.6581], ["O", 0.6478, 0.3187, 0.9641], ["O", 0.6573, 0.3266, 0.6276], ["O", 0.7749, 0.3737, 0.6797], ["O", 0.3324, 0.6639, 0.6305], ["O", 0.8269, 0.1746, 0.6305], ["O", 0.3108, 0.3172, 0.8882], ["O", 0.5159, 0.4987, 0.6286], ["O", 0.8476, 0.7197, 0.8631], ["O", 0.0462, 0.4473, 0.7137], ["O", 0.0829, 0.7234, 0.6821], ["O", 0.0179, 0.6752, 0.9086], ["Pr", 0.7992, 0.4421, 0.9257], ["O", 0.4657, 0.0462, 0.6928], ["In", 0.2213, 0.2203, 0.6565], ["Pr", 0.3518, 0.4376, 0.9327], ["O", 0.1569, 0.3284, 0.6268], ["O", 0.5277, 0.699, 0.9136], ["O", 0.863, 0.8714, 0.6885], ["O", 0.8837, 0.8953, 0.9146], ["O", 0.3643, 0.8369, 0.9049], ["In", 0.7028, 0.4993, 0.6548], ["In", 0.7041, 0.7067, 0.9349], ["In", 0.6926, 0.874, 0.7914], ["O", 0.6809, 0.9352, 0.8614], ["O", 0.5312, 0.535, 0.9666], ["O", 0.1978, 0.6357, 0.8459], ["O", 0.1921, 0.0442, 0.6834], ["O", 0.6548, 0.0549, 0.8051], ["O", 0.5068, 0.5171, 0.7478], ["In", 0.5235, 0.3729, 0.879], ["O", 0.8278, 0.1653, 0.7508], ["Pr", 0.0322, 0.2181, 0.7829], ["O", 0.1749, 0.2228, 0.7396], ["Pr", 0.0401, 0.6593, 0.7289], ["Pr", 0.7302, 0.1772, 0.8513], ["Pr", 0.0434, 0.4054, 0.6615], ["O", 0.2694, 0.0386, 0.7869], ["O", 0.5022, 0.0046, 0.6291], ["O", 0.9962, 0.5036, 0.9624], ["O", 0.0115, 0.0025, 0.9657]]}, "structure_after_r2scan": {"lattice_angstrom": [[9.228, 5.328, 0.0], [-9.228, 5.328, 0.0], [0.0, 0.0, 46.204]], "sites_fractional": [["Si", 0.9977, 0.5025, 0.5928], ["Si", 0.1674, 0.8349, 0.5925], ["Si", 0.0007, 0.9997, 0.5938], ["Si", 0.1643, 0.3306, 0.592], ["Si", 0.3315, 0.663, 0.5942], ["Si", 0.3341, 0.1665, 0.5936], ["Si", 0.503, 0.4972, 0.5931], ["Si", 0.6646, 0.8313, 0.5954], ["Si", 0.4998, 0.9993, 0.5931], ["Si", 0.6641, 0.3309, 0.5922], ["Si", 0.8353, 0.6684, 0.5939], ["Si", 0.8328, 0.1686, 0.5944], ["C", 0.1677, 0.6673, 0.5798], ["C", 0.3345, 0.0005, 0.5795], ["C", 0.1658, 0.1644, 0.5795], ["C", 0.3345, 0.4986, 0.5802], ["C", 0.4991, 0.831, 0.5807], ["C", 0.4995, 0.3316, 0.579], ["C", 0.668, 0.6681, 0.5805], ["C", 0.8323, 0.9998, 0.5815], ["C", 0.6668, 0.1656, 0.5798], ["C", 0.8302, 0.5003, 0.5796], ["C", 0.9997, 0.8338, 0.5798], ["C", 0.998, 0.3338, 0.5796], ["Si", 0.1674, 0.6668, 0.5389], ["Si", 0.3337, 0.0002, 0.5388], ["Si", 0.1664, 0.1658, 0.5387], ["Si", 0.3338, 0.5, 0.539], ["Si", 0.4997, 0.8325, 0.5392], ["Si", 0.4997, 0.333, 0.5385], ["Si", 0.6671, 0.6672, 0.5392], ["Si", 0.833, 0.9999, 0.5395], ["Si", 0.6668, 0.1665, 0.5387], ["Si", 0.8324, 0.5003, 0.5387], ["Si", 0.9997, 0.8333, 0.5388], ["Si", 0.9991, 0.3331, 0.5388], ["C", 0.1667, 0.5, 0.5251], ["C", 0.3333, 0.8333, 0.5251], ["C", 0.1667, 1.0, 0.5251], ["C", 0.3333, 0.3333, 0.5251], ["C", 0.5, 0.6667, 0.5251], ["C", 0.5, 0.1667, 0.5251], ["C", 0.6667, 0.5, 0.5251], ["C", 0.8333, 0.8333, 0.5251], ["C", 0.6667, 1.0, 0.5251], ["C", 0.8333, 0.3333, 0.5251], ["C", 0.0, 0.6667, 0.5251], ["C", 0.0, 0.1667, 0.5251], ["Si", 0.1667, 0.5, 0.4841], ["Si", 0.3333, 0.8333, 0.4841], ["Si", 0.1667, 1.0, 0.4841], ["Si", 0.3333, 0.3333, 0.4841], ["Si", 0.5, 0.6667, 0.4841], ["Si", 0.5, 0.1667, 0.4841], ["Si", 0.6667, 0.5, 0.4841], ["Si", 0.8333, 0.8333, 0.4841], ["Si", 0.6667, 1.0, 0.4841], ["Si", 0.8333, 0.3333, 0.4841], ["Si", 0.0, 0.6667, 0.4841], ["Si", 0.0, 0.1667, 0.4841], ["C", 0.1667, 0.6667, 0.4705], ["C", 0.3333, 0.0, 0.4705], ["C", 0.1667, 0.1667, 0.4705], ["C", 0.3333, 0.5, 0.4705], ["C", 0.5, 0.8333, 0.4705], ["C", 0.5, 0.3333, 0.4705], ["C", 0.6667, 0.6667, 0.4705], ["C", 0.8333, 0.0, 0.4705], ["C", 0.6667, 0.1667, 0.4705], ["C", 0.8333, 0.5, 0.4705], ["C", 0.0, 0.8333, 0.4705], ["C", 0.0, 0.3333, 0.4705], ["Si", 0.1667, 0.6667, 0.4296], ["Si", 0.3333, 0.0, 0.4296], ["Si", 0.1667, 0.1667, 0.4296], ["Si", 0.3333, 0.5, 0.4296], ["Si", 0.5, 0.8333, 0.4296], ["Si", 0.5, 0.3333, 0.4296], ["Si", 0.6667, 0.6667, 0.4296], ["Si", 0.8333, 0.0, 0.4296], ["Si", 0.6667, 0.1667, 0.4296], ["Si", 0.8333, 0.5, 0.4296], ["Si", 0.0, 0.8333, 0.4296], ["Si", 0.0, 0.3333, 0.4296], ["C", 1.0, 0.5, 0.4161], ["C", 0.1667, 0.8333, 0.4161], ["C", 0.0, 0.0, 0.4161], ["C", 0.1667, 0.3333, 0.4161], ["C", 0.3333, 0.6667, 0.4161], ["C", 0.3333, 0.1667, 0.4161], ["C", 0.5, 0.5, 0.4161], ["C", 0.6667, 0.8333, 0.4161], ["C", 0.5, 1.0, 0.4161], ["C", 0.6667, 0.3333, 0.4161], ["C", 0.8333, 0.6667, 0.4161], ["C", 0.8333, 0.1667, 0.4161], ["Si", 1.0, 0.5, 0.3751], ["Si", 0.1667, 0.8333, 0.3751], ["Si", 0.0, 0.0, 0.3751], ["Si", 0.1667, 0.3333, 0.3751], ["Si", 0.3333, 0.6667, 0.3751], ["Si", 0.3333, 0.1667, 0.3751], ["Si", 0.5, 0.5, 0.3751], ["Si", 0.6667, 0.8333, 0.3751], ["Si", 0.5, 1.0, 0.3751], ["Si", 0.6667, 0.3333, 0.3751], ["Si", 0.8333, 0.6667, 0.3751], ["Si", 0.8333, 0.1667, 0.3751], ["C", 0.1667, 0.6667, 0.3615], ["C", 0.3333, 0.0, 0.3615], ["C", 0.1667, 0.1667, 0.3615], ["C", 0.3333, 0.5, 0.3615], ["C", 0.5, 0.8333, 0.3615], ["C", 0.5, 0.3333, 0.3615], ["C", 0.6667, 0.6667, 0.3615], ["C", 0.8333, 0.0, 0.3615], ["C", 0.6667, 0.1667, 0.3615], ["C", 0.8333, 0.5, 0.3615], ["C", 0.0, 0.8333, 0.3615], ["C", 0.0, 0.3333, 0.3615], ["H", 0.1667, 0.6667, 0.3383], ["H", 0.3333, 0.0, 0.3383], ["H", 0.1667, 0.1667, 0.3383], ["H", 0.3333, 0.5, 0.3383], ["H", 0.5, 0.8333, 0.3383], ["H", 0.5, 0.3333, 0.3383], ["H", 0.6667, 0.6667, 0.3383], ["H", 0.8333, 0.0, 0.3383], ["H", 0.6667, 0.1667, 0.3383], ["H", 0.8333, 0.5, 0.3383], ["H", 0.0, 0.8333, 0.3383], ["H", 0.0, 0.3333, 0.3383], ["Si", 0.9981, 0.4981, 0.9986], ["Si", 0.1683, 0.83, 0.9992], ["Si", 0.0027, 0.9991, 0.0005], ["Si", 0.1614, 0.3294, 0.9999], ["Si", 0.3316, 0.6626, 0.9997], ["Si", 0.3319, 0.1758, 0.0006], ["Si", 0.5072, 0.5062, 0.0009], ["Si", 0.6696, 0.8363, 0.9997], ["Si", 0.4991, 0.9997, 0.0002], ["Si", 0.6603, 0.3287, 0.0], ["Si", 0.8359, 0.6668, 0.9989], ["Si", 0.8308, 0.1678, 0.9988], ["C", 0.1664, 0.664, 0.013], ["C", 0.3328, 0.0029, 0.0122], ["C", 0.1643, 0.1667, 0.0145], ["C", 0.3328, 0.4978, 0.0129], ["C", 0.4991, 0.832, 0.0126], ["C", 0.5006, 0.3365, 0.0145], ["C", 0.6729, 0.6724, 0.0138], ["C", 0.835, 0.0023, 0.0128], ["C", 0.6646, 0.1646, 0.0135], ["C", 0.8311, 0.4979, 0.0123], ["C", 0.0022, 0.8314, 0.0131], ["C", 0.9974, 0.3333, 0.0132], ["Si", 0.1663, 0.6657, 0.0542], ["Si", 0.3331, 0.0007, 0.054], ["Si", 0.1662, 0.1668, 0.0548], ["Si", 0.3328, 0.4993, 0.0542], ["Si", 0.4998, 0.833, 0.0542], ["Si", 0.5002, 0.334, 0.0548], ["Si", 0.6685, 0.6681, 0.0545], ["Si", 0.8337, 0.0006, 0.0541], ["Si", 0.6664, 0.1663, 0.0544], ["Si", 0.8328, 0.4995, 0.0539], ["Si", 0.0002, 0.8327, 0.0542], ["Si", 0.9993, 0.3332, 0.0541], ["C", 0.1667, 0.5, 0.068], ["C", 0.3333, 0.8333, 0.068], ["C", 0.1667, 1.0, 0.068], ["C", 0.3333, 0.3333, 0.068], ["C", 0.5, 0.6667, 0.068], ["C", 0.5, 0.1667, 0.068], ["C", 0.6667, 0.5, 0.068], ["C", 0.8333, 0.8333, 0.068], ["C", 0.6667, 1.0, 0.068], ["C", 0.8333, 0.3333, 0.068], ["C", 0.0, 0.6667, 0.068], ["C", 0.0, 0.1667, 0.068], ["Si", 0.1667, 0.5, 0.109], ["Si", 0.3333, 0.8333, 0.109], ["Si", 0.1667, 1.0, 0.109], ["Si", 0.3333, 0.3333, 0.109], ["Si", 0.5, 0.6667, 0.109], ["Si", 0.5, 0.1667, 0.109], ["Si", 0.6667, 0.5, 0.109], ["Si", 0.8333, 0.8333, 0.109], ["Si", 0.6667, 1.0, 0.109], ["Si", 0.8333, 0.3333, 0.109], ["Si", 0.0, 0.6667, 0.109], ["Si", 0.0, 0.1667, 0.109], ["C", 0.1667, 0.6667, 0.1226], ["C", 0.3333, 0.0, 0.1226], ["C", 0.1667, 0.1667, 0.1226], ["C", 0.3333, 0.5, 0.1226], ["C", 0.5, 0.8333, 0.1226], ["C", 0.5, 0.3333, 0.1226], ["C", 0.6667, 0.6667, 0.1226], ["C", 0.8333, 0.0, 0.1226], ["C", 0.6667, 0.1667, 0.1226], ["C", 0.8333, 0.5, 0.1226], ["C", 0.0, 0.8333, 0.1226], ["C", 0.0, 0.3333, 0.1226], ["Si", 0.1667, 0.6667, 0.1635], ["Si", 0.3333, 0.0, 0.1635], ["Si", 0.1667, 0.1667, 0.1635], ["Si", 0.3333, 0.5, 0.1635], ["Si", 0.5, 0.8333, 0.1635], ["Si", 0.5, 0.3333, 0.1635], ["Si", 0.6667, 0.6667, 0.1635], ["Si", 0.8333, 0.0, 0.1635], ["Si", 0.6667, 0.1667, 0.1635], ["Si", 0.8333, 0.5, 0.1635], ["Si", 0.0, 0.8333, 0.1635], ["Si", 0.0, 0.3333, 0.1635], ["C", 1.0, 0.5, 0.177], ["C", 0.1667, 0.8333, 0.177], ["C", 0.0, 0.0, 0.177], ["C", 0.1667, 0.3333, 0.177], ["C", 0.3333, 0.6667, 0.177], ["C", 0.3333, 0.1667, 0.177], ["C", 0.5, 0.5, 0.177], ["C", 0.6667, 0.8333, 0.177], ["C", 0.5, 1.0, 0.177], ["C", 0.6667, 0.3333, 0.177], ["C", 0.8333, 0.6667, 0.177], ["C", 0.8333, 0.1667, 0.177], ["Si", 1.0, 0.5, 0.218], ["Si", 0.1667, 0.8333, 0.218], ["Si", 0.0, 0.0, 0.218], ["Si", 0.1667, 0.3333, 0.218], ["Si", 0.3333, 0.6667, 0.218], ["Si", 0.3333, 0.1667, 0.218], ["Si", 0.5, 0.5, 0.218], ["Si", 0.6667, 0.8333, 0.218], ["Si", 0.5, 1.0, 0.218], ["Si", 0.6667, 0.3333, 0.218], ["Si", 0.8333, 0.6667, 0.218], ["Si", 0.8333, 0.1667, 0.218], ["C", 0.1667, 0.6667, 0.2316], ["C", 0.3333, 0.0, 0.2316], ["C", 0.1667, 0.1667, 0.2316], ["C", 0.3333, 0.5, 0.2316], ["C", 0.5, 0.8333, 0.2316], ["C", 0.5, 0.3333, 0.2316], ["C", 0.6667, 0.6667, 0.2316], ["C", 0.8333, 0.0, 0.2316], ["C", 0.6667, 0.1667, 0.2316], ["C", 0.8333, 0.5, 0.2316], ["C", 0.0, 0.8333, 0.2316], ["C", 0.0, 0.3333, 0.2316], ["H", 0.1667, 0.6667, 0.2548], ["H", 0.3333, 0.0, 0.2548], ["H", 0.1667, 0.1667, 0.2548], ["H", 0.3333, 0.5, 0.2548], ["H", 0.5, 0.8333, 0.2548], ["H", 0.5, 0.3333, 0.2548], ["H", 0.6667, 0.6667, 0.2548], ["H", 0.8333, 0.0, 0.2548], ["H", 0.6667, 0.1667, 0.2548], ["H", 0.8333, 0.5, 0.2548], ["H", 0.0, 0.8333, 0.2548], ["H", 0.0, 0.3333, 0.2548], ["O", 0.9441, 0.282, 0.8153], ["O", 0.4536, 0.05, 0.8411], ["In", 0.7068, 0.6998, 0.7212], ["In", 0.0183, 0.8397, 0.6587], ["O", 0.5781, 0.3668, 0.8004], ["In", 0.7228, 0.5362, 0.832], ["O", 0.149, 0.3188, 0.9646], ["Pr", 0.4469, 0.511, 0.7973], ["O", 0.0138, 0.1744, 0.6798], ["O", 0.1428, 0.8966, 0.8535], ["O", 0.5148, 0.5205, 0.8492], ["Pr", 0.34, 0.0808, 0.7303], ["O", 0.6565, 0.8351, 0.7461], ["O", 0.9907, 0.5109, 0.6274], ["O", 0.3803, 0.8857, 0.7431], ["O", 0.8248, 0.1702, 0.9632], ["O", 0.0004, 0.9969, 0.6303], ["O", 0.337, 0.1679, 0.6286], ["O", 0.4925, 0.9933, 0.9637], ["In", 0.5552, 0.9203, 0.7174], ["O", 0.9338, 0.1725, 0.8805], ["O", 0.8462, 0.6693, 0.9624], ["O", 0.1699, 0.4637, 0.9087], ["O", 0.4834, 0.7381, 0.8102], ["O", 0.5307, 0.1712, 0.9014], ["In", 0.8309, 0.0002, 0.6569], ["O", 0.6234, 0.5732, 0.6845], ["In", 0.0677, 0.5092, 0.8017], ["In", 0.0332, 0.6724, 0.8617], ["Pr", 0.4687, 0.7129, 0.8644], ["O", 0.6427, 0.2264, 0.7432], ["O", 0.9375, 0.5901, 0.8206], ["O", 0.8455, 0.6763, 0.6304], ["In", 0.6398, 0.1607, 0.6583], ["O", 0.0736, 0.9203, 0.7434], ["O", 0.2986, 0.4221, 0.6764], ["O", 0.8935, 0.4378, 0.7666], ["In", 0.0289, 0.0469, 0.7135], ["In", 0.3287, 0.9797, 0.8805], ["O", 0.6701, 0.842, 0.9636], ["O", 0.1495, 0.7129, 0.7805], ["Pr", 0.3235, 0.8376, 0.6618], ["Pr", 0.1506, 0.3556, 0.8631], ["O", 0.922, 0.9721, 0.8074], ["In", 0.6837, 0.4353, 0.759], ["In", 0.0384, 0.8511, 0.9357], ["O", 0.661, 0.8275, 0.6319], ["O", 0.2615, 0.2761, 0.8213], ["In", 0.4981, 0.8336, 0.9386], ["Pr", 0.3816, 0.8837, 0.7939], ["In", 0.1664, 0.6309, 0.9327], ["Pr", 0.3023, 0.4682, 0.7245], ["Pr", 0.9805, 0.7979, 0.7881], ["Pr", 0.9688, 0.1402, 0.9332], ["In", 0.3938, 0.1838, 0.8186], ["In", 0.8423, 0.2679, 0.7163], ["In", 0.7886, 0.2203, 0.7782], ["O", 0.8411, 0.6383, 0.7424], ["Pr", 0.913, 0.9294, 0.8631], ["O", 0.1669, 0.8414, 0.6277], ["In", 0.4244, 0.1185, 0.9408], ["O", 0.4389, 0.7247, 0.6928], ["O", 0.6341, 0.49, 0.9154], ["O", 0.3318, 0.6576, 0.9631], ["O", 0.7212, 0.6736, 0.7966], ["O", 0.1723, 0.8159, 0.9635], ["O", 0.2276, 0.0106, 0.9158], ["O", 0.3315, 0.2038, 0.9657], ["O", 0.2151, 0.4527, 0.7771], ["O", 0.7283, 0.0656, 0.6901], ["O", 0.6949, 0.3588, 0.8586], ["In", 0.4809, 0.6179, 0.6576], ["O", 0.6414, 0.3101, 0.9648], ["O", 0.6577, 0.3219, 0.6281], ["O", 0.7882, 0.3606, 0.6804], ["O", 0.3302, 0.6568, 0.6305], ["O", 0.8267, 0.169, 0.6309], ["O", 0.3103, 0.3028, 0.8899], ["O", 0.5203, 0.4948, 0.6285], ["O", 0.8404, 0.6945, 0.8628], ["O", 0.0652, 0.4485, 0.7131], ["O", 0.0923, 0.7247, 0.684], ["O", 0.0109, 0.6529, 0.9086], ["Pr", 0.7962, 0.4226, 0.9286], ["O", 0.4688, 0.043, 0.6904], ["In", 0.2165, 0.2114, 0.6565], ["Pr", 0.3482, 0.4276, 0.9337], ["O", 0.1526, 0.3205, 0.6269], ["O", 0.5193, 0.6816, 0.9132], ["O", 0.8642, 0.8646, 0.6892], ["O", 0.8796, 0.8834, 0.9142], ["O", 0.3588, 0.8166, 0.9032], ["In", 0.7129, 0.4938, 0.6554], ["In", 0.6979, 0.6933, 0.9349], ["In", 0.6995, 0.865, 0.7932], ["O", 0.6829, 0.9143, 0.8581], ["O", 0.5303, 0.5312, 0.9664], ["O", 0.1816, 0.5861, 0.8458], ["O", 0.185, 0.0379, 0.6847], ["O", 0.653, 0.0379, 0.8006], ["O", 0.5245, 0.4984, 0.7467], ["In", 0.5226, 0.3614, 0.8803], ["O", 0.8991, 0.1595, 0.7482], ["Pr", 0.0914, 0.1908, 0.7817], ["O", 0.2122, 0.2255, 0.7362], ["Pr", 0.0646, 0.6552, 0.7312], ["Pr", 0.727, 0.1506, 0.8495], ["Pr", 0.0578, 0.4117, 0.661], ["O", 0.2979, 0.0518, 0.7838], ["O", 0.502, 0.999, 0.6288], ["O", 0.9942, 0.4984, 0.9628], ["O", 0.0106, 0.9964, 0.9652]]}, "definitions": "The barrier for holes is the channel's valence edge less the insulator's, and that for electrons is the insulator's conduction edge less the channel's. By our own rule, the glass's valence edge passes over one filled level for every 20 anions, which in oxides usually puts it 0.2 to 0.7 eV under the highest, and with nitrogen can put it further. Its conduction edge passes over up to as many empty levels that are spread over fewer than ten atoms.", "run_times": ["r²SCAN and HSE06 on the channel's crystal in our DFT code (8 atoms): 8 s on 16 vCPUs (Intel Xeon).", "melt, quench and vibrations of the glass with PET-MAD, 6 runs (105 atoms): 1,706 to 2,085 s each on 4 vCPUs (AMD EPYC).", "r²SCAN relaxation of the glass in our DFT code, 6 runs (105 atoms): 216 to 1,090 s each on 16 vCPUs (AMD EPYC, Intel Xeon).", "levels of the glass in our DFT code, once with HSE06 and twice with dielectric-dependent PBE0, 6 runs (105 atoms): 277 to 607 s each on 16 vCPUs (AMD EPYC, Intel Xeon).", "melt and quench of the insulator on the channel with PET-MAD, 10 runs (280 atoms): 683 to 3,486 s each on 16 vCPUs (AMD EPYC, Intel Xeon).", "r²SCAN relaxation of the stack in our DFT code, 10 runs (376 atoms): 367 to 874 s each on 16 vCPUs (AMD EPYC, Intel Xeon)."]}